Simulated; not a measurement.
{"formula": "MgZr2O5", "space_group": "Cmcm", "property": "Seebeck coefficient against doping and temperature", "of": {"carriers": "electrons"}, "method": {"name": "Boltzmann equation at a constant relaxation time, on r²SCAN's bands with spin–orbit coupling", "program": "The DFT code and BoltzTraP2 26.3.1", "known_error": "In our only tests with gaps over 1 eV in r²SCAN, on three oxides and TiCoSb, whose gaps reach 2.2 eV, it fell short of all 14 measured coefficients, typically by a third. Our checks add no k-points between the lines that a note describes, so a value can occasionally be off by several times what they show, above all where many bands cross near an edge, as in a supercell."}, "notes": ["Each mass is that of one parabolic band with as many electrons and the same conductivity or Seebeck coefficient.", "The values without an axis are for grains of all orientations side by side.", "While one sign of carrier conducts, the coefficient depends on how the relaxation time changes with energy, and not on its length. The second set of values has scattering in proportion to the density of states, which in doped crystals missed measurements by more, nearly always falling short, and sometimes had the wrong sign.", "The highest power factor is sought among the dopings of 10¹⁷ to 10²¹ per cm³ that give the coefficient the carriers' own sign, and leave the Fermi level within 0.5 eV of the gap.", "Doping only moves the Fermi level in the static crystal's bands, which is crude at 10²¹ per cm³. Phonon drag and polarons are left out, and whether the crystal can be so doped or so heated isn't calculated.", "The remaining notes are on the crystal's structure and ground state.", "The gap in r²SCAN is typically 20 to 30% too narrow, by our tests."], "structure": {"cell": {"a": 3.975, "b": 10.375, "c": 10.458}, "sites": [["Mg", "4c", 0, 0.185, 0.25], ["Zr", "8f", 0, 0.1369, 0.5691], ["O", "4c", 0, 0.769, 0.25], ["O", "8f", 0, 0.0486, 0.1138], ["O", "8f", 0, 0.3048, 0.069]], "relaxed_in": "r²SCAN", "starting_structure": "a calculated one from the Open Quantum Materials Database"}, "values": {"net_doping_per_cm3": [1e+18, 1e+19, 1e+20, 1e+21], "seebeck_coefficient_microvolt_per_K": {"300 K": [-594, -396, -207, -64], "600 K": [-683, -485, -290, -114], "900 K": [-732, -534, -337, -151]}, "seebeck_coefficient_with_scattering_by_density_of_states_microvolt_per_K": {"300 K": [-545, -348, -162, -27], "600 K": [-629, -431, -236, -63], "900 K": [-677, -479, -282, -99]}, "seebeck_coefficient_by_axis_microvolt_per_K": {"a": {"300 K": [-593, -396, -206, -66], "600 K": [-686, -488, -292, -120], "900 K": [-738, -539, -342, -158]}, "b": {"300 K": [-595, -398, -208, -63], "600 K": [-680, -482, -286, -104], "900 K": [-719, -521, -323, -129]}, "c": {"300 K": [-596, -398, -208, null], "600 K": [null, null, null, null], "900 K": [null, null, null, -136]}}, "conductivity_over_relaxation_time_1e18_per_ohm_m_s": {"300 K": [0.016, 0.16, 1.6, 14], "600 K": [0.015, 0.15, 1.5, 13], "900 K": [0.013, 0.13, 1.2, 11]}, "conductivity_over_relaxation_time_by_axis_1e18_per_ohm_m_s": {"a": {"300 K": [0.035, 0.35, 3.4, 30], "600 K": [0.031, 0.31, 3.1, 27], "900 K": [0.027, 0.27, 2.7, 24]}, "b": {"300 K": [0.0077, 0.077, 0.76, 6.7], "600 K": [0.0069, 0.068, 0.68, 5.7], "900 K": [0.0057, 0.057, 0.56, 4.7]}, "c": {"300 K": [0.0069, 0.069, 0.68, null], "600 K": [null, null, null, null], "900 K": [null, null, null, 4.0]}}, "fermi_level_above_the_conduction_band_bottom_eV": {"300 K": [-0.11, -0.05, 0.02, 0.15], "600 K": [-0.29, -0.17, -0.04, 0.13], "900 K": [-0.48, -0.3, -0.12, 0.1]}, "conductivity_mass_in_electron_masses": {"300 K": [1.7, 1.7, 1.7, 2.0], "600 K": [1.9, 1.9, 1.9, 2.2], "900 K": [2.2, 2.2, 2.3, 2.6]}, "seebeck_mass_in_electron_masses": {"300 K": [2.2, 2.2, 2.2, 2.2], "600 K": [2.2, 2.2, 2.2, 2.1], "900 K": [2.1, 2.1, 2.1, 2.1]}, "highest_power_factor_over_relaxation_time_1e10_W_per_m_K2_s": {"300 K": 7.8, "600 K": 18, "900 K": 25}, "doping_at_that_power_factor_per_cm3": {"300 K": 3e+20, "600 K": 5e+20, "900 K": 8e+20}, "seebeck_coefficient_at_that_power_factor_microvolt_per_K": {"300 K": -138, "600 K": -159, "900 K": -171}, "gap_of_these_bands_eV": 4.92}, "ground_state": {"method": "r²SCAN", "program": "dft", "energy_above_hull_meV_per_atom": 54, "magnetic_order": "none"}, "notes_on_the_results": {"notes": ["The bands have a gap of 4.92 eV, against a gap of 4.92 eV without spin–orbit coupling.", "Within 0.3 eV of their bottom, the conduction bands have minima at the zone-boundary point k = (0, 1, 0) (one valley). Here k is in the reciprocal axes of the conventional cell. Valleys with a barrier of under 15 meV between them count as one. Where two bands cross, the interpolation can make the crossing look like a valley.", "The sums count the calculated bands' states within 1.2 eV of the band edges, with BoltzTraP2's limit on the Fermi function's argument (fd._FD_XMAX) set to 60. For the second set, our script finds the mean squared velocity at each energy in bins of 0.005 meV, on up to eight randomly shifted k-meshes.", "BoltzTraP2 interpolated the bands from 777 k-points that symmetry leaves distinct, and misses further points near the edges by about 1 meV. The crystal's lattice planes lie up to 10.5 Å apart, so each k-point near a band edge was put on a line of 12 across the zone, at right angles to those planes. As a check, the sums were repeated with lines of half as many, and with a Fourier series that is smoother from one line to the next, each time with other random shifts. That changes the given tables of Seebeck coefficients and conductivities by 5% or less, with a coefficient's size taken as at least 86 μV/K and at most 500. Any that it changes by over 5%, or doesn't give, is null, as is an axis's coefficient wherever its conductivity is. So is any mass or power factor that rests on one, or itself changes by over 10%, or whose best doping isn't settled."]}, "run_times": {"this_property": ["r²SCAN+SOC single point with band energies, 5 runs (16 atoms, 48 k-points): from 18 s (bands at 40 k-points) to 7.1 min (bands at 239 k-points) on 16 vCPUs, summing to 9.7 min.", "BoltzTraP2, band interpolation and Boltzmann transport, 3 runs (16 atoms, 19 bands): from 38 s (639 irreducible k-points) to 41 s (777 irreducible k-points) on 4 vCPUs (AMD EPYC), summing to 2.0 min.", "BoltzTraP2, band interpolation and search for valleys (16 atoms, 19 bands, 306 irreducible k-points): 3 s on 4 vCPUs (AMD EPYC).", "Together these used 2.7 vCPU-hours."]}}